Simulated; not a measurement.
{"formula": "MoPt5", "space_group": "Cmmm", "property": "Bader charges", "method": {"name": "r²SCAN, with Bader's analysis of the density", "program": "our DFT code", "known_error": "In our tests on over 100 crystals, our DFT code's and VASP's mean charges of an element differed by 0.01 e in the median, and by about 0.3 e at most, in perchlorates, where our DFT code's match a calculation with all the electrons."}, "notes": ["Sites are numbered by element in the order of the structure's list, and are given only where an element's atoms differ by 0.05 e or more.", "A Bader charge is not an oxidation state: in a salt it's usually smaller, and in an alloy it also counts how the atoms share the space.", "Our own script averages the atoms' charges, and gives any maximum of the density on a bond between two like atoms of a non-metal or metalloid to those atoms.", "Electrons between the atoms, as in an electride, count as an atom's unless the density has a maximum there.", "The values leave out spin–orbit coupling.", "The remaining notes are on the crystal's structure and ground state.", "r²SCAN can give a metal moments that are too large, or that the real one lacks, and can choose the wrong order."], "caution": "The crystal's structure or ground state is in some doubt; see the notes after the results.", "structure": {"cell": {"a": 3.907, "b": 11.852, "c": 3.958}, "sites": [["Mo", "2a", 0, 0, 0], ["Pt", "2c", 0.5, 0, 0.5], ["Pt", "4i", 0, 0.3409, 0], ["Pt", "4j", 0, 0.164, 0.5]], "relaxed_in": "r²SCAN", "starting_structure": "a calculated one from the Alexandria database"}, "values": {"mean_charges_e": {"Mo": 1.31, "Pt": -0.26}, "charges_of_unlike_sites_e": {"Pt1": -0.33, "Pt2": -0.26, "Pt3": -0.23}, "mean_basin_volumes_Å3": {"Mo": 12.0, "Pt": 15.9}}, "ground_state": {"method": "r²SCAN", "program": "our DFT code", "energy_above_hull_meV_per_atom": 40, "magnetic_order": "ferromagnetic", "kind_of_order_is_decided_in_this_method": false}, "notes_on_the_results": {"notes": ["The remaining notes are on the crystal's structure and ground state.", "The magnetic order is undecided, since the lowest states are too close to rank with confidence.", "The moments vanish in a run with spin–orbit coupling, so the magnetic order that is given may exist only without it."]}, "run_times": {"this_property": ["Our DFT code, r²SCAN single point with Bader charges (6 atoms, 972 k-points, spin-polarised): 78 s on 4 vCPUs (AMD EPYC)."]}}